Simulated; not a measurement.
{"formula": "BaNi4P2", "space_group": "R-3m", "property": "relaxed structure and formation energy", "method": {"name": "r²SCAN", "program": "dft", "known_error": "On compounds other than oxides and halides in our tests, it missed measured formation enthalpies by 0.06 eV per atom and volumes by 1.6% on average. Its competing phases and elements may have used any of our builds. Put on one zero, their energies agreed within 0.13 meV per atom in nine of ten, but about one magnetic run in fifty ended in another state."}, "notes": ["A learned potential took the relaxation's first steps, and DFT finished it. No distortion of lower symmetry was looked for, except any that an order of spins or orbitals brings, so the crystal may be unstable against one.", "The hull is built from a list of measured and predicted phases of these elements, in the same method. Most of those were relaxed by a learned potential and then loosely by DFT, which in a few left the potential's cell as it was.", "In our tests the cohesive energies of 22 transition metals missed by 0.4 eV per atom on average, and a compound carries its elements' errors in proportion.", "The states at the Fermi level are averaged over about 0.1 eV.", "A label such as Ni1 counts that element's sites, in the structure's order.", "The formation energy is relative to bcc Ba, ferromagnetic fcc Ni and black P (measured enthalpies usually start from red P or else from white P, which lies higher).", "Our list of phases has no other structure of this formula, so none was compared."], "structure": {"cell": {"a": 3.898, "c": 24.284}, "sites": [["Ba", "3a", 0, 0, 0], ["Ni", "6c", 0, 0, 0.1447], ["Ni", "6c", 0, 0, 0.444], ["P", "6c", 0, 0, 0.2357]], "relaxed_in": "r²SCAN", "before_relaxation": {"source": "a calculated one from the Alexandria database", "space_group": "R-3m", "cell": {"a": 3.938, "c": 24.399}, "sites": [["Ba", "3a", 0, 0, 0], ["Ni", "6c", 0, 0, 0.1443], ["Ni", "6c", 0, 0, 0.4424], ["P", "6c", 0, 0, 0.2356]]}}, "values": {"formation_energy_eV_per_atom": -0.609, "energy_above_hull_meV_per_atom": 101, "cohesive_energy_eV_per_atom": 4.53, "band_gap_eV": 0.0, "states_at_fermi_level_per_eV_per_atom": 0.87, "unenhanced_sommerfeld_coefficient_mJ_per_K2_per_mol_of_atoms": 2.05, "density_g_per_cm3": 6.77, "volume_Å3_per_atom": 15.22, "magnetic_order": "none", "dimensions_of_bonding": 3, "is_polar": false, "nearest_neighbours_Å": {"Ni–P": 2.21, "Ba–P": 3.27}, "neighbours": {"Ba": "6 P at 3.27 Å", "Ni1": "4 P (1 at 2.21 and 3 at 2.52 Å) and 6 Ni (3 at 2.40 and 3 at 2.49 Å) [NiP₄ tetrahedron, uneven bonds, angles 101 to 117°]", "Ni2": "3 P at 2.27 Å and 4 Ni (3 at 2.40 and 1 at 2.72 Å)", "P": "7 Ni (1 at 2.21, 3 at 2.27 and 3 at 2.52 Å) and 3 Ba at 3.27 Å"}, "shortest_distances_of_other_pairs_Å": {"Ba–Ni": 3.51, "Ba–Ba": 3.9}, "lowest_mixture_of_other_formulas": [{"formula": "BaNi9P5", "space_group": "P6_3/mmc", "share_of_atoms": 0.536, "formation_energy_eV_per_atom": -0.716, "structure_is_from": "the Materials Project"}, {"formula": "BaNiP", "space_group": "Cmce", "share_of_atoms": 0.321, "formation_energy_eV_per_atom": -1.016, "structure_is_by_analogy": true}, {"formula": "Ni", "share_of_atoms": 0.143}], "energy_above_that_mixture_meV_per_atom": 101}, "notes_on_the_results": {"notes": ["Through its 6 P, Ba shares faces with 2 Ni, edges with 6 Ba and 6 Ni, and corners with 24 Ni. Through its 4 P, Ni1 shares a face with 1 Ba, edges with 6 Ni, and corners with 9 Ba and 12 Ni (Ni–P–Ni 82 to 145°). Through its 3 P, Ni2 shares edges with 3 Ba and 3 Ni, and corners with 3 Ba and 12 Ni (Ni–P–Ni 82 to 145°).", "No lower state came from starting with parallel or opposed spins. The first, coarse run had moments, which died in the relaxation."]}, "run_times": {"relaxation_and_ground_state": ["The learned potential PET-OMat, first guess at the structure, which DFT may not use (7 atoms): 9 s on 4 vCPUs (AMD EPYC).", "r²SCAN single point, 11 runs: from 9 s (7 atoms, 392 k-points, light settings) to 33 s (14 atoms, 196 k-points, spin-polarised, light settings) on 4 vCPUs (Intel Xeon), summing to 3.4 min.", "r²SCAN single point (14 atoms, 196 k-points, spin-polarised, light settings): 15 s on 16 vCPUs (Intel Xeon).", "r²SCAN relaxation, 2 runs (7 atoms, 432 k-points, spin-polarised): 9 s (6 steps) and 14 s (7 steps) on 16 vCPUs.", "r²SCAN single point with band energies (7 atoms, 400 k-points, bands at 276 k-points): 28 s on 16 vCPUs (Intel Xeon).", "Together these used 32 vCPU-minutes."]}}